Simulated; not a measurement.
{"property": "core-level binding energies and their shifts (XPS)", "surface": "Ir(111), with a quarter layer of O in fcc hollows (2×2)", "species": "WF6 (tungsten hexafluoride), adsorbed whole. Its W is bonded to 1 O of the surface; 2 of its F are each bonded to 1 Ir of the surface. Within the slab 2 Ir–O bonds opened.", "structure_from": "r²SCAN+rVV10 in our DFT code relaxed it, after a search with a learned potential. It's the lowest structure found in which the adsorbate stays whole, and its reactions, which may lead lower, weren't searched for. In that functional it lies at -0.98 eV from the clean slab and the free adsorbate.", "series": ["Core levels after adsorption of compounds of W on Ir(111), with a quarter layer of O in fcc hollows (2×2), changing the ligands", "Core levels after adsorption of the compounds MF6 on Ir(111), with a quarter layer of O in fcc hollows (2×2), changing the central atom M", "Core levels after adsorption of WF6 on metals with adsorbed O, changing the metal, with its usual cover of O"], "slab": "The slab was cut from the bulk crystal, with 4 atomic layers. The lowest 2 are held at the bulk's places. Here its cell has 64 Ir, 4 O, W and 6 F in all, on 1.02 nm², which makes 0.98 of the added species per nm².", "definition": "A binding energy is the energy that takes one electron out of that atom's core shell, with the other electrons relaxed and the nuclei held, as in the main line of an X-ray photoelectron spectrum (XPS). It counts from the Fermi level. For a shift from a gas, the clean face's work function is added. A shift is this line less the other, so that a positive one is a higher binding energy. Its initial-state part is the change in the depth of the shell's Kohn–Sham level without a hole, and its final-state part is the rest, which is negative where the hole is better screened. Satellites, multiplets and vibrations are left out.", "method": "Plane-wave PAW DFT in VASP 6.6.1, in r²SCAN, RPBE and PBEsol, all on that one structure, with a cutoff of 450 eV, real-space projectors, Gaussian smearing of 0.15 eV, a shifted 3×3 mesh, and the Coulomb kernel cut off across the vacuum. The PAW files are Ir, O, W_sv_GW and F. Each energy is the difference of two self-consistent total energies, with and without the hole (ΔSCF). The hole is spherical and has no spin, and the rest of the core is frozen. The runs have no spin. The electron goes to the Fermi level. Our own classical correction, for a charge and its mirror image with the calculated dipole, takes out the repulsion of the hole's periodic images. Charges are Bader's, from critic2, and count the hole's own. They're only a rough guide to a shift, since a hole makes its atom's basin swell, and the border between two atoms of one element moves easily. So a species' gain of Bader electrons overstates what the hole draws from the slab, most of all where its atom is bonded to the surface. A bond here is a distance within about 0.4 Å of the sum of two covalent radii.", "scale": "The calculation gives only differences, so each functional is made to match one measured line of each element, which no shift depends on: W 4f7/2 at 31.4 eV from the Fermi level in tungsten (as given by the X-Ray Data Booklet); F 1s at 694.31 eV in HF gas (as given by Beach, 1985); Ir 4f7/2 at 60.8 eV from the Fermi level in iridium (as given by the X-Ray Data Booklet); O 1s at 539.9 eV in H2O gas (as given by Ozaki et al., 2016).", "known_errors": "Our lab check was on faces of metals, clean and with atoms or small molecules. r²SCAN missed 19 measured shifts of the substrate's own top atoms by 0.07 eV on average, or 20% of their mean size (RPBE by 0.06 eV and PBEsol by 0.06 eV), and by 0.1 at most, and had the right sign in 15 of the 15 of 0.2 eV or more. It missed 34 binding energies by 0.20 eV on average, or 0.05% (RPBE by 0.26 eV and PBEsol by 0.27 eV), and by 0.7 at most. In a change of those from one species or surface to another it missed by 0.29 eV, or 23% of the changes' mean size. That met our own marks. It had no case like this one, with such a species on this sort of substrate, so these values' errors may be larger. A transition metal's own line in a compound is less sure: r²SCAN missed 6 measured shifts of Ti, Cr, Fe and Co between gases by 0.45 eV on average, or 18% (HSE06 by 0.30 eV). The scale of W is set in a metallic crystal, and carries over to other materials less well. On such scales r²SCAN's binding energies of gases were off from measurements by -0.1 to +0.1 eV for Sn, -1.2 to -0.3 eV for Ti, -1.1 to -0.3 eV for Cr, +0.3 to +0.4 eV for Fe and +0.2 to +0.9 eV for Co (at most 0.3%), and no other element was tested. A distance between such a line and another element's has that error too, and shifts between like compounds should be surer. On the molecules by which we chose the PAW files, r²SCAN's shifts differed on average from those of all-electron PySCF, whose whole core relaxes, by 0.07 eV for W (1%; 4 molecules; 0.03 eV in the final-state part alone), 0.03 eV for F (3%; 8 molecules; 0.01 eV in the final-state part alone) and 0.03 eV for O (2%; 8 molecules; 0.05 eV in the final-state part alone). No all-electron calculation has tested the frozen core of Ir. In tests on Al, Cu or Ru, a line moved by 0.02 eV on average and 0.07 at most with the holes twice as far apart, at the same coverage (6 holes, in PBEsol); by 0.01 eV on average and 0.02 at most with a finer k-mesh (6 holes, in PBEsol); by 0.04 eV on average and 0.14 at most with a cutoff of 600 eV and exact projectors (6 holes, in r²SCAN). At the top of a tall species the holes' distance moved one by 0.11 eV. No thicker slab of a metal was tested. No shift of a surface species from a free molecule was checked against measurements, and such a one also has the error of the face's vacuum level. The lines are for this coverage, and include the field of the species in the other cells. In three PBEsol tests outside metals, a quarter of the coverage moved a line by 0.14 to 0.37 eV, or 14 to 27% of the species' change to the vacuum level. A line also depends on its structure: bonds 0.02 Å shorter moved one molecule's Hf 4f by 0.22 eV.", "doubts_on_the_structure": ["It counts as whole, but has 2 W–F bonds stretched by over 18%, and so has gone part of the way to a reaction."], "substrate": {"about": "Its own lines are of a hole in a supercell of 64 atoms of the bulk crystal, at the slab's calculated lattice. The scales' crystals have lattices of their own, so even a pure metal's line can differ a little from the one that sets its scale.", "binding_energy_eV": {"Ir 4f7/2": {"r²SCAN": 60.81, "RPBE": 60.81, "PBEsol": 60.81}}, "clean_face's_work_function_eV": {"r²SCAN": 5.71, "RPBE": 5.47, "PBEsol": 5.73}, "work_function_with_the_species_in_r²SCAN_eV": 7.09}, "lines": [{"line": "W 4f7/2", "atom": "W1", "which_is": "W in WF6, bonded to 6 F, and to O of the surface", "atoms_like_it_with_itself": 1, "bond_lengths_ang": {"F": [1.85, 1.85, 1.86, 1.86, 2.18, 2.2], "surface O": [1.79]}, "height_over_the_clean_face's_outermost_heavy_atom_ang": 2.2, "binding_energy_eV": {"r²SCAN": 34.84, "RPBE": 34.55, "PBEsol": 34.44}, "shifts": [{"from": "free WF6's W bonded to 6 F", "eV": {"r²SCAN": -5.32, "RPBE": -5.16, "PBEsol": -5.0}, "initial-state_part_in_r²SCAN_eV": -2.11, "final-state_part_in_r²SCAN_eV": -3.21}], "in_r²SCAN": {"bader_charge_without_and_with_the_hole_e": [3.28, 3.02], "species'_gain_of_bader_electrons_with_the_hole": 0.95, "correction_for_the_hole's_images_already_included_eV": -0.01}}, {"line": "F 1s", "atom": "F2", "which_is": "F in WF6, bonded to W, and to Ir of the surface", "atoms_like_it_with_itself": 2, "bond_lengths_ang": {"W": [2.18], "surface Ir": [2.05]}, "height_over_the_clean_face's_outermost_heavy_atom_ang": 0.8, "binding_energy_eV": {"r²SCAN": 683.11, "RPBE": 683.13, "PBEsol": 683.25}, "shifts": [{"from": "free WF6's F bonded to W", "eV": {"r²SCAN": -4.57, "RPBE": -4.54, "PBEsol": -4.35}, "initial-state_part_in_r²SCAN_eV": -1.73, "final-state_part_in_r²SCAN_eV": -2.84}], "in_r²SCAN": {"bader_charge_without_and_with_the_hole_e": [-0.64, -0.03], "species'_gain_of_bader_electrons_with_the_hole": 0.46, "correction_for_the_hole's_images_already_included_eV": -0.02}}, {"line": "F 1s", "atom": "F3", "which_is": "F in WF6, bonded to W", "atoms_like_it_with_itself": 4, "bond_lengths_ang": {"W": [1.86]}, "height_over_the_clean_face's_outermost_heavy_atom_ang": 2.7, "binding_energy_eV": {"r²SCAN": 683.39, "RPBE": 683.46, "PBEsol": 683.49}, "shifts": [{"from": "free WF6's F bonded to W", "eV": {"r²SCAN": -4.29, "RPBE": -4.21, "PBEsol": -4.12}, "initial-state_part_in_r²SCAN_eV": -2.25, "final-state_part_in_r²SCAN_eV": -2.04}], "in_r²SCAN": {"bader_charge_without_and_with_the_hole_e": [-0.58, 0.04], "species'_gain_of_bader_electrons_with_the_hole": 0.58, "range_of_the_like_atoms'_initial-state_shifts_from_this_one_eV": [-0.01, 0.3], "correction_for_the_hole's_images_already_included_eV": -0.13}}, {"line": "Ir 4f7/2", "atom": "Ir4", "which_is": "surface Ir bonded to 9 Ir, and to F of the species", "atoms_like_it_with_itself": 2, "bond_lengths_ang": {"Ir": "2.66 to 2.75", "species F": [2.04]}, "height_over_the_clean_face's_outermost_heavy_atom_ang": -1.2, "binding_energy_eV": {"r²SCAN": 60.63, "RPBE": 60.63, "PBEsol": 60.64}, "shifts": [{"from": "the substrate's own line", "eV": {"r²SCAN": -0.18, "RPBE": -0.18, "PBEsol": -0.16}, "initial-state_part_in_r²SCAN_eV": -0.2, "final-state_part_in_r²SCAN_eV": 0.02}], "in_r²SCAN": {"bader_charge_without_and_with_the_hole_e": [0.24, 0.07], "range_of_the_like_atoms'_initial-state_shifts_from_this_one_eV": [0.0, 0.23], "correction_for_the_hole's_images_already_included_eV": 0.0}}, {"line": "O 1s", "atom": "O5", "which_is": "surface O bonded to Ir, and to W of the species", "atoms_like_it_with_itself": 1, "bond_lengths_ang": {"Ir": [1.99], "species W": [1.79]}, "height_over_the_clean_face's_outermost_heavy_atom_ang": 0.8, "binding_energy_eV": {"r²SCAN": 530.19, "RPBE": 530.21, "PBEsol": 530.38}, "in_r²SCAN": {"bader_charge_without_and_with_the_hole_e": [-0.93, -0.63], "correction_for_the_hole's_images_already_included_eV": -0.04}}], "agreement_of_the_functionals": {"shifts_whose_sign_they_agree_on": 4, "shifts_whose_sign_they_disagree_on": 0, "their_mean_span": "0.18 eV, or 5% of the shifts' mean size"}, "clean_face's_top_atoms'_binding_energies_in_r²SCAN_eV": ["O bonded to 3 Ir, 0.0 Å deep: 530.22", "Ir bonded to O and 9 Ir, 1.2 Å deep: 60.71", "Ir bonded to 9 Ir, 1.3 Å deep: 60.08", "Ir bonded to 12 Ir, 3.4 Å deep: 60.88"], "structure": {"about": "In Å, with z along the outward normal. The atoms with lines are numbered, and the rest of the species and the slab's nearest atoms follow.", "cell_ang": [[10.844, 0.0, 0.0], [-5.422, 9.391, 0.0], [0.0, 0.0, 22.0]], "atoms": ["W1 0.00 0.00 0.00", "F2 1.63 -0.46 -1.37", "F3 -1.02 1.48 0.48", "Ir4 0.35 1.75 -3.42", "O5 -0.94 -0.55 -1.42", "F 1.45 0.85 0.79", "F 0.41 1.66 -1.39", "F 0.79 -1.62 0.49", "F -1.16 -0.67 1.27", "Ir -1.03 -0.60 -3.41", "Ir 1.72 -0.59 -3.42", "Ir 0.34 0.20 -5.57", "Ir 1.69 2.54 -5.60", "Ir -1.00 2.53 -5.60", "Ir 1.64 4.16 -3.37", "Ir -0.96 4.16 -3.37", "Ir 3.10 1.73 -3.40", "Ir -2.40 1.73 -3.39", "O 3.03 3.34 -2.15", "O -2.35 3.34 -2.16", "Ir -3.71 -0.56 -3.39", "Ir 4.39 -0.56 -3.38", "Ir -2.34 -2.93 -3.45", "Ir 0.34 -2.98 -3.46", "Ir 3.03 -2.93 -3.44"]}, "run_times": ["the ground state of a slab in VASP, in PBEsol and then RPBE and then r²SCAN (75 atoms): 2,363 s on 16 vCPUs (Intel Xeon).", "a core hole of a slab in VASP, in PBEsol and then RPBE and then r²SCAN, 5 runs (75 atoms): 2,135 to 4,094 s each on 16 vCPUs (AMD EPYC, Intel Xeon)."]}